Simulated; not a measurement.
{"formula": "Cu2MnAlSe4", "space_group": "I-42m", "property": "magnetocrystalline anisotropy and orbital moments", "method": {"name": "r²SCAN with spin–orbit coupling, in the projected form, by second variation, summed by tetrahedra", "program": "dft", "known_error": "On 20 ferromagnetic metals in our tests, given their measured structures and orders, it had the measured easy direction for 16 and the anisotropy constant within a factor of two for 10, but another order can reverse its sign. r²SCAN has no unique form for spins that can tilt. On 60 random magnets with small cells, in the DFT code but with smearing, older PAW data and coarser k-meshes, the spin–orbit part in its multicollinear form, which we trust less, differed from the projected form's by a median of 21%, and had the other sign for 6. In the projected form, second variation came within 10% of self-consistent runs for 56 of the 58 of those that had both."}, "notes": ["The anisotropy field is 2K/M, the magnetic hardness is √(K/μ₀M²), and the bound on the energy product is for a coercivity as large as that field.", "The anisotropy is for 0 K, and includes the dipolar energy. We haven't tested the orbital moments against measurements.", "The remaining notes are on the crystal's structure and ground state.", "Without a U, r²SCAN can turn an insulating sulfide or selenide with moments into a metal, as r²SCAN did GaV₄S₈ in our tests, though most such metals had no gap in HSE06 either.", "r²SCAN can give a metal moments that are too large, or that the real one lacks, and can choose the wrong order."], "caution": "The crystal's structure or ground state is in some doubt; see the notes after the results.", "values": {"anisotropy_constant_MJ_per_m3": 0.099, "anisotropy_energy_meV_per_magnetic_atom": 0.11, "easy_axis": "c", "direction_is_clear_of_the_k_point_error": true, "anisotropy_field_T": 0.95, "magnetic_hardness_parameter": 1.34, "bound_on_the_energy_product_kJ_per_m3": 14, "spin_magnetisation_T": 0.26, "orbital_moments_μB": {"spins along c": {"Cu": 0.01, "Mn": 0.018, "Se": 0.006}, "spins along a": {"Cu": 0.014, "Mn": 0.015, "Se": 0.006}}}, "structure": {"cell": {"a": 5.619, "c": 11.164}, "sites": [["Cu", "4d", 0, 0.5, 0.25], ["Mn", "2a", 0, 0, 0], ["Al", "2b", 0, 0, 0.5], ["Se", "8i", 0.2426, 0.2426, 0.3716]], "relaxed_in": "r²SCAN", "starting_structure": "a calculated one from the Alexandria database"}, "ground_state": {"method": "r²SCAN", "program": "dft", "energy_above_hull_meV_per_atom": 8, "magnetic_order": "ferromagnetic"}, "notes_on_the_results": {"notes": ["Spin–orbit coupling is added to the collinear state by second variation. In r²SCAN the spin moments within atomic spheres are Cu −0.17, Mn 4.14, Se −0.05 μB.", "The easy axis is c. Spins at right angles to it, along a, cost 0.109 meV per magnetic atom more, so K = 0.099 MJ/m³, to within about 0.038 from the k-points and how they are summed.", "In meV per magnetic atom, the energy along a less that along c is made of +0.111 from spin–orbit coupling in second variation with smearing, +0.004 from removing the smearing and −0.006 from the dipolar fields between the atoms (without a sample's shape). Half the change in each element's spin–orbit energy is Cu +0.004, Mn +0.040, Al +0.001, Se +0.061. That splits what two elements cause together equally between them, and would add up to the first part if second order were exact.", "Orbital moments are means over a site's atoms, projected on orthogonalised (Löwdin) atomic orbitals, in second variation, and positive where parallel to the atom's spin.", "The dipolar part is summed over the spin density of the run without spin–orbit coupling. It leaves out each atom's field on itself, taking an atom to be all the points that lie nearest to it. With touching spheres as the atoms, it would be −0.005 meV per magnetic atom, in place of −0.006.", "In its projected form, r²SCAN sees the spin density only along the direction that is being tested, so a tilt of the spins away from that direction has no exchange field.", "The finest k-mesh has 6,615 points. The directions' energies are summed on it by tetrahedra, which have no smearing but converge more slowly with the k-mesh. The density, the spin and orbital moments and the elements' shares have a Gaussian smearing of 0.1 eV. The PAW data and the cutoff, of 528 eV, are the defaults of the DFT code.", "The remaining notes are on the crystal's structure and ground state.", "The Mn ions lie on a symmetry axis and, by a rough count from the net moment, may have their d level partly filled. Uniform strains that split it led to no clearly lower state, but no run started from a Jahn–Teller distortion that alternates from ion to ion. So r²SCAN could have missed a gap that needs such a distortion, or an order of the orbitals or charges."]}, "run_times": {"this_property": ["r²SCAN single point (8 atoms, 245 k-points, spin-polarised): 30 s on 4 vCPUs (Intel Xeon).", "NumPy and SciPy, dipolar sum over the spin density: 5 s on 4 vCPUs (Intel Xeon).", "r²SCAN single point with force-theorem magnetic anisotropy, continued from the converged state, 2 runs (8 atoms, 245 k-points, spin-polarised): 3.5 min (1,960-point k-mesh for the non-self-consistent bands) and 7.3 min (6,615-point k-mesh for the non-self-consistent bands) on 4 vCPUs (Intel Xeon).", "Together these used 45 vCPU-minutes."]}}